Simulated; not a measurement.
{"formula": "Al2SbP", "space_group": "I-42d", "property": "vacancy", "of": {"defect": "Al vacancy", "charge": 0}, "method": {"name": "r²SCAN+rVV10 supercell, relaxed in a fixed cell", "program": "dft", "known_error": "In 25 pure metals the vacancy's energy was 0.3 eV from the measured one on average and up to 1.1 eV off, and five vacancies other than O's in compounds with a gap were 0.2 to 1.1 eV too low; no alloy or metallic compound was checked, and of magnetic compounds only two oxides, whose O vacancies were 0.3 and 0.9 eV too high."}, "notes": ["It is in a supercell of 64 atoms that repeats every 11.6 Å.", "In the compound the chemical potential of Al is at most its element's, and wherever it is lower, the vacancy costs less by as much.", "Only the neutral defect was calculated, though in a crystal with a gap a charged one may cost less.", "The values leave out spin–orbit coupling.", "The remaining notes are on the crystal's structure and ground state.", "The gap in r²SCAN+rVV10 is typically 20 to 30% too narrow, by our tests."], "values": {"formation_energy_with_its_atom_put_in_its_element_eV": 3.83, "the_same_with_no_atom_moved_eV": 4.15, "element_as": "fcc Al (space group Fm-3m)", "change_of_net_moment_muB": 0.9}, "structure": {"cell": {"a": 5.814, "c": 11.541}, "sites": [["Al", "8d", 0.2879, 0.25, 0.125], ["Sb", "4a", 0, 0, 0], ["P", "4b", 0, 0, 0.5]], "relaxed_in": "r²SCAN+rVV10", "starting_structure": "a calculated one from the Alexandria database"}, "ground_state": {"method": "r²SCAN+rVV10", "program": "dft", "energy_above_hull_meV_per_atom": 36, "magnetic_order": "none"}, "notes_on_the_results": {"notes": ["Relaxing moves the nearest atoms: 2 P by 0.02 Å inwards; 2 Sb by 0.37 Å inwards. The only distance that shortens by 0.4 Å or more, to under 3.6 Å, is Sb–Sb, from 4.10 to 3.13 Å.", "The crystal's gap in r²SCAN+rVV10 is 1.46 eV, and the vacancy leaves 2.0 empty states in it, about 0.6 eV above the valence band, and 1.0 empty states about 0.2 eV above the valence band.", "A learned potential (PET-OMat) gave DFT its first guess, and found no other low minimum by pushing the atoms around this vacancy. From the undistorted crystal, DFT reached the same energy. Six further starting structures for DFT had a new bond between two of the vacancy's anions, or one anion moved into the empty site. Those gave no clearly lower form. Also relaxed: the same site from a starting structure with an anion in the empty site, 0.49 eV higher (its largest move is Sb's 2.01 Å, its shortest new contact is P–Sb at 2.58 Å and its highest filled level lies about 0.3 eV above the valence band); the same site from a starting structure with an anion in the empty site, 1.17 eV higher (its largest move is P's 2.41 Å, its shortest new contact is P–P at 2.26 Å and its highest filled level lies about 0.8 eV above the valence band)."]}, "run_times": {"this_property": ["The learned potential PET-OMat, relaxations of a supercell with a vacancy (63 atoms, 1 defect position): 35 s on 16 vCPUs (AMD EPYC).", "r²SCAN+rVV10 relaxation in a fixed cell, 17 runs (9 k-points): from 23 s (64 atoms, 4 steps) to 91 s (63 atoms, spin-polarised, 6 steps) on 16 vCPUs (AMD EPYC), summing to 14 min.", "r²SCAN+rVV10 single point, 18 runs (63 atoms, spin-polarised): from 29 s (9 k-points) to 45 s (16 k-points) on 16 vCPUs (AMD EPYC), summing to 11 min.", "r²SCAN+rVV10 single point, 2 runs (8 atoms): 6 s (72 k-points) and 12 s (128 k-points) on 4 vCPUs (AMD EPYC).", "Together these used 6.8 vCPU-hours.", "Its runs, timed or not, include those on the perfect crystal, but not any shared ones behind its element's energy."]}}